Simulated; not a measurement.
{"formula": "Ti6Co16Si7", "space_group": "Fm-3m", "property": "Raman spectrum", "method": {"name": "harmonic modes at Γ, from force constants by displacements in r²SCAN", "program": "The DFT code, with our own scripts for the modes and their symmetries", "known_error": "In our tests on 8 metals, half of 23 measured Raman lines were met within 2.1%, but three were 13 to 15% off."}, "notes": ["The lines' areas aren't calculated.", "Scattering by magnons is left out.", "The k-points can move a metal's low modes far: in our tests a denser mesh raised one by half in one metal, and made a large imaginary one real in another.", "The remaining notes are on the crystal's structure and ground state.", "r²SCAN puts the magnetic metals Cr, Fe and Co too low in energy beside many of their compounds, so one that has been made can seem unstable, most of all where that element is among its competing phases.", "r²SCAN can give a metal moments that are too large, or that the real one lacks, and can choose the wrong order."], "caution": "Some of these results are doubtful; see the notes after them.", "values": {"lines_allowed_by_symmetry": 11, "strongest_line_cm-1": null, "strongest_line_percent_of_area": null, "strongest_line_efficiency_1e-9_per_cm_per_sr": null, "total_efficiency_1e-9_per_cm_per_sr": null, "lines": [{"frequency_cm-1": 142, "symmetry": "Eg", "kinetic_energy_and_motion": "Ti 91%"}, {"frequency_cm-1": 170, "symmetry": "T2g", "kinetic_energy_and_motion": "Co 100%"}, {"frequency_cm-1": 182, "symmetry": "A1g", "kinetic_energy_and_motion": "Ti 99%"}, {"frequency_cm-1": 210, "symmetry": "T2g", "kinetic_energy_and_motion": "Co 86%"}, {"frequency_cm-1": 226, "symmetry": "Eg", "kinetic_energy_and_motion": "Co 91%"}, {"frequency_cm-1": 226, "symmetry": "T2g", "kinetic_energy_and_motion": "Ti 79%, Co 21%"}, {"frequency_cm-1": 246, "symmetry": "T2g", "kinetic_energy_and_motion": "Co 94%"}, {"frequency_cm-1": 289, "symmetry": "A1g", "kinetic_energy_and_motion": "Co 99%"}, {"frequency_cm-1": 317, "symmetry": "Eg", "kinetic_energy_and_motion": "Co 100%"}, {"frequency_cm-1": 321, "symmetry": "A1g", "kinetic_energy_and_motion": "Co 100%"}, {"frequency_cm-1": 330, "symmetry": "T2g", "kinetic_energy_and_motion": "Co 100%"}], "optical_modes_by_where_symmetry_allows_them": {"Raman": "3A1g + 3Eg + 5T2g", "infrared": "9T1u", "neither Raman nor infrared": "3A2u + 3Eu + 3T1g + 5T2u"}}, "structure": {"cell": {"a": 11.077}, "sites": [["Ti", "24e", 0.2938, 0, 0], ["Co", "32f", 0.1188, 0.1188, 0.1188], ["Co", "32f", 0.3292, 0.3292, 0.3292], ["Si", "4a", 0, 0, 0], ["Si", "24d", 0, 0.25, 0.25]], "relaxed_in": "r²SCAN", "starting_structure": "a calculated one from the Materials Project"}, "ground_state": {"method": "r²SCAN", "program": "dft", "energy_above_hull_meV_per_atom": 69, "magnetic_order": "antiferromagnetic"}, "notes_on_the_results": {"notes": ["In r²SCAN the crystal has no gap, so any laser would be in resonance.", "A separate calculation of its harmonic spectrum, by frozen waves, found no imaginary mode at its own wavevectors."]}, "run_times": {"this_property": ["r²SCAN finite-difference Γ-point phonons with their ground state (29 atoms, 7×7×7 k-mesh, spin-polarised): 58 min on 16 vCPUs (AMD EPYC)."]}}